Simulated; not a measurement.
{"material": "amorphous SiO₂/largely crystalline HfO₂ with an oxide layer of 75% Nb and 25% Ba", "family": "dipole layers between amorphous silica and largely crystalline hafnia", "design": {"dopant": "Nb", "codopant": "Ba", "share": 25}, "added_cations_1e14_per_cm2": {"Ba": 1.81, "Nb": 5.44}, "method": "Learned potentials made this structure. NEP89 quenched the two films, and PET-MAD relaxed them, and then, with every mass set to 25 u, melted the middle of the stack at 5000 K, held it at 3200 K for 4.5 ps, cooled it to 1400 K in 9 ps and then to 100 K, and relaxed it. r²SCAN at 500 eV (PAW, Γ point, dipole correction) then relaxed it for up to 12 steps, towards 0.12 eV/Å. Atoms tagged 0 stayed where the potentials put them, and those tagged 2 moved as one body. The undoped stacks' and crystalline oxides' values were calculated beforehand in the DFT code, with the same PAW files. A threshold shift is the vacuum step of a blank, which is the same stack with a layer of HfO₂, less this stack's.", "check_against_measurements": "This method missed its check: for six elements, differences between mean shifts were 0.32 V off, where 0.25 was allowed and predicting no change gives 0.44. That supports a large change's direction, and not its size. The other quantities are unchecked. No measured shift was compared for Ba. No measured shift was compared for Nb.", "limits": "There is no silicon channel, gate metal or fixed charge, and the layer was put at the interface by hand. The potentials have no explicit long-range electrostatics. PET-MAD's energies favour large dipoles more than r²SCAN's do, so it probably exaggerates differences between layers. The slab's free faces can set its gap. The melt's height is fixed by an assumed volume for each oxide, which the added thickness mostly repeats.", "note": "This is one small glass. Its step scatters from glass to glass by 0.6 to 1.2 V, depending on the layer, so only the mean of many is a prediction. A state's shares are as the DFT code divides it among the atoms, and another division would give other shares.", "zero_of_the_shifts": "The blank only adds HfO₂ to HfO₂, which should shift nothing, yet its vacuum step lies 0.26 ± 0.05 V from that of the stack with no layer, for an unknown cause. So the zero of these shifts is unsure by about that much, and those from the blank were mostly more negative than the measured ones.", "threshold_shift_of_all_cells_V": {"mean": -0.672, "standard_error": 0.066, "cells": 127, "mean_from_the_stack_with_no_layer": -0.406}, "r2SCAN": {"vacuum_step_hafnia_less_silica_eV": -0.632, "slab_gap_eV": 2.63, "highest_filled_state_shares": {"Si": 0.0, "O": 0.94, "Hf": 0.06, "Nb": 0.0, "Ba": 0.0}, "lowest_empty_state_shares": {"Si": 0.01, "O": 0.33, "Hf": 0.01, "Nb": 0.65, "Ba": 0.01}, "threshold_shift_V": -0.608, "largest_force_left_eV_per_angstrom": 0.061, "dopants": {"Ba": {"effective_coordination_number": 6.13, "oxygen_bond_angstrom": 2.745, "share_of_its_oxygens_on_Si": 0.53, "share_of_its_oxygens_on_Hf": 0.47}, "Nb": {"effective_coordination_number": 4.43, "oxygen_bond_angstrom": 1.907, "share_of_its_oxygens_on_Si": 0.28, "share_of_its_oxygens_on_Hf": 0.56}}, "Si_O_Si_bridges": 43, "oxygens_on_one_Si": 10, "O_O_bonds": 0}, "structure_from_the_learned_potentials": {"cell_angstrom": [10.5, 10.5, 30.0], "elements": "Si Si O O O O Si Si O Si Si Si O O Si O O O O O Si Si Si O Si Si O O Si Si O Si O O O O O Si Si O O O O O O O O O O O Si O Si O O O Si O O O Si O O O O O O O O Si Si O O O O O Hf Hf Hf O O O Hf O O O O O Hf O Hf O Hf O O O O Hf O O Hf O Hf Hf Hf O O Hf Hf O Hf O O O O O Hf O O O O O Hf Hf Hf O Hf O Hf O O O O O O Hf O O O O O Hf O Hf O O O O O O Nb O O O O Ba O O O Nb Ba Nb Nb O Nb O Nb O O", "tags": "1110111010001000001010101001111100010000111001100100101001011110011001011121111112121222212121211222122211121122221211122121211222111122222211211111111111111111111111111", "positions_angstrom": [[1.122, 2.86, 12.213], [8.165, 1.005, 9.312], [1.314, 7.575, 12.897], [2.651, 1.291, 7.359], [2.262, 9.714, 13.925], [9.23, 7.387, 12.297], [2.669, 8.528, 12.87], [8.625, 1.405, 6.25], [8.005, 4.309, 11.759], [2.862, 2.906, 7.29], [1.826, 6.92, 8.643], [10.411, 3.842, 6.2], [4.806, 1.963, 11.678], [6.499, 3.457, 7.523], [7.624, 4.631, 7.567], [4.256, 3.054, 6.368], [7.015, 5.874, 6.743], [8.949, 10.359, 5.827], [7.336, 8.96, 13.123], [7.37, 8.236, 5.702], [10.384, 8.414, 12.796], [3.783, 0.12, 7.397], [2.5, 4.267, 10.066], [3.461, 9.398, 6.366], [7.641, 7.778, 12.006], [7.291, 8.768, 8.908], [8.755, 1.414, 7.893], [6.79, 6.485, 12.451], [0.219, 0.414, 10.965], [7.4, 3.903, 10.296], [0.142, 1.586, 12.067], [4.897, 3.522, 11.546], [2.096, 7.242, 5.496], [6.136, 8.044, 8.018], [7.091, 1.838, 5.764], [5.925, 9.282, 15.8], [9.135, 4.276, 7.113], [0.604, 6.722, 5.984], [6.324, 7.329, 6.554], [3.176, 3.6, 8.748], [0.713, 4.066, 13.184], [7.738, 4.773, 14.367], [7.734, 2.344, 10.067], [7.843, 4.937, 9.131], [9.776, 2.42, 5.618], [7.445, 8.132, 10.425], [1.646, 8.353, 9.389], [1.421, 3.504, 6.783], [3.222, 7.095, 7.819], [5.807, 4.066, 10.325], [3.409, 7.758, 6.341], [8.639, 8.682, 7.949], [7.022, 4.933, 12.913], [4.869, 7.239, 5.832], [3.128, 9.118, 11.423], [10.0, 7.893, 5.719], [8.78, 8.806, 6.3], [1.326, 3.317, 10.665], [7.026, 10.352, 9.156], [3.96, 7.809, 13.541], [4.058, 6.606, 14.645], [5.515, 6.244, 15.131], [1.933, 5.742, 9.731], [5.224, 0.85, 7.172], [3.758, 9.966, 8.858], [1.612, 0.381, 10.129], [3.527, 4.374, 11.304], [0.204, 5.249, 5.363], [0.657, 6.54, 7.601], [2.577, 9.581, 9.928], [5.748, 2.313, 6.651], [9.4, 0.36, 10.091], [3.53, 9.029, 20.674], [6.405, 9.44, 20.966], [7.822, 2.47, 24.631], [3.918, 3.195, 15.416], [7.056, 5.413, 16.152], [2.561, 4.285, 20.062], [1.724, 7.74, 20.371], [7.652, 7.824, 18.906], [2.988, 9.736, 16.579], [2.572, 5.975, 24.625], [8.485, 7.658, 20.681], [10.264, 2.473, 24.574], [5.895, 4.23, 17.204], [7.824, 5.969, 24.626], [2.565, 9.474, 24.629], [10.217, 7.726, 22.618], [8.968, 7.722, 24.204], [2.069, 7.658, 18.389], [6.382, 9.47, 23.104], [1.12, 2.767, 21.021], [8.969, 0.719, 24.206], [8.934, 5.716, 20.645], [7.495, 4.217, 22.815], [2.434, 2.349, 13.137], [0.945, 9.414, 21.078], [3.716, 0.721, 24.204], [4.968, 0.72, 22.62], [7.497, 0.718, 22.818], [0.729, 2.744, 17.429], [4.968, 7.719, 22.617], [3.716, 7.723, 24.201], [3.718, 4.222, 24.206], [7.446, 0.79, 20.245], [8.982, 9.949, 20.486], [3.888, 2.826, 19.662], [1.132, 5.975, 23.098], [5.213, 7.843, 20.369], [4.903, 7.892, 18.214], [6.382, 5.969, 23.103], [7.496, 7.722, 22.816], [4.968, 4.221, 22.621], [10.219, 0.721, 22.618], [0.747, 4.073, 18.95], [10.265, 5.974, 24.571], [9.2, 7.584, 17.687], [8.806, 5.678, 17.166], [2.163, 0.738, 19.898], [2.246, 7.726, 22.81], [2.247, 0.725, 22.813], [8.773, 9.438, 16.813], [6.381, 2.467, 23.104], [4.332, 2.954, 17.561], [1.129, 9.475, 23.099], [10.296, 1.109, 18.39], [3.923, 0.624, 20.571], [10.26, 9.475, 24.574], [1.132, 2.474, 23.101], [2.571, 2.474, 24.63], [3.227, 6.955, 16.017], [3.599, 6.324, 20.018], [7.471, 1.072, 18.234], [7.876, 0.612, 15.234], [5.007, 9.47, 24.572], [8.969, 4.219, 24.202], [5.013, 2.47, 24.578], [5.014, 5.974, 24.577], [7.817, 9.471, 24.637], [2.247, 4.224, 22.815], [1.256, 5.797, 20.981], [9.893, 4.054, 20.59], [10.218, 4.22, 22.616], [0.174, 0.718, 20.392], [0.475, 8.046, 16.437], [6.496, 6.509, 20.988], [8.994, 2.24, 20.496], [5.049, 1.2, 16.641], [5.604, 4.146, 12.921], [3.115, 5.462, 13.97], [4.74, 9.978, 17.174], [3.194, 4.753, 18.049], [0.373, 0.566, 15.963], [9.324, 2.709, 16.552], [6.157, 2.022, 20.992], [4.704, 0.896, 13.78], [0.198, 9.51, 11.719], [1.245, 4.02, 15.843], [7.942, 7.393, 15.622], [1.202, 9.525, 15.622], [10.186, 5.812, 14.688], [7.726, 9.178, 15.064], [8.78, 0.987, 16.939], [9.99, 8.997, 14.251], [2.479, 3.779, 14.475], [2.524, 2.111, 17.369], [3.474, 6.669, 17.892], [4.966, 0.049, 18.961], [10.24, 7.67, 19.436]]}, "structure_after_r2SCAN": {"cell_angstrom": [10.5, 10.5, 30.0], "elements": "Si Si O O O O Si Si O Si Si Si O O Si O O O O O Si Si Si O Si Si O O Si Si O Si O O O O O Si Si O O O O O O O O O O O Si O Si O O O Si O O O Si O O O O O O O O Si Si O O O O O Hf Hf Hf O O O Hf O O O O O Hf O Hf O Hf O O O O Hf O O Hf O Hf Hf Hf O O Hf Hf O Hf O O O O O Hf O O O O O Hf Hf Hf O Hf O Hf O O O O O O Hf O O O O O Hf O Hf O O O O O O Nb O O O O Ba O O O Nb Ba Nb Nb O Nb O Nb O O", "tags": "1110111010001000001010101001111100010000111001100100101001011110011001011121111112121222212121211222122211121122221211122121211222111122222211211111111111111111111111111", "positions_angstrom": [[1.068, 2.835, 12.152], [8.169, 0.994, 9.308], [1.272, 7.536, 12.844], [2.651, 1.291, 7.359], [2.191, 9.693, 13.862], [9.189, 7.333, 12.225], [2.618, 8.506, 12.823], [8.625, 1.405, 6.25], [7.983, 4.287, 11.748], [2.862, 2.906, 7.29], [1.826, 6.92, 8.643], [10.411, 3.842, 6.2], [4.765, 1.912, 11.568], [6.499, 3.457, 7.523], [7.624, 4.631, 7.567], [4.256, 3.054, 6.368], [7.015, 5.874, 6.743], [8.949, 10.359, 5.827], [7.279, 8.913, 13.047], [7.37, 8.236, 5.702], [10.337, 8.362, 12.737], [3.783, 0.12, 7.397], [2.474, 4.263, 10.052], [3.461, 9.398, 6.366], [7.599, 7.719, 11.965], [7.291, 8.768, 8.908], [8.755, 1.414, 7.893], [6.731, 6.434, 12.407], [0.195, 0.379, 10.938], [7.397, 3.889, 10.283], [0.069, 1.576, 12.002], [4.873, 3.471, 11.479], [2.096, 7.242, 5.496], [6.136, 8.044, 8.018], [7.091, 1.838, 5.764], [5.828, 9.245, 15.708], [9.135, 4.276, 7.113], [0.604, 6.722, 5.984], [6.324, 7.329, 6.554], [3.176, 3.6, 8.748], [0.665, 4.047, 13.106], [7.655, 4.735, 14.346], [7.762, 2.334, 10.069], [7.843, 4.937, 9.131], [9.776, 2.42, 5.618], [7.413, 8.097, 10.395], [1.622, 8.367, 9.348], [1.421, 3.504, 6.783], [3.222, 7.095, 7.819], [5.804, 4.031, 10.28], [3.409, 7.758, 6.341], [8.639, 8.682, 7.949], [6.968, 4.887, 12.885], [4.869, 7.239, 5.832], [3.102, 9.094, 11.384], [10.0, 7.893, 5.719], [8.78, 8.806, 6.3], [1.289, 3.309, 10.607], [7.026, 10.352, 9.156], [3.917, 7.794, 13.48], [3.974, 6.578, 14.57], [5.414, 6.208, 15.102], [1.926, 5.747, 9.73], [5.224, 0.85, 7.172], [3.758, 9.966, 8.858], [1.597, 0.377, 10.117], [3.517, 4.35, 11.27], [0.204, 5.249, 5.363], [0.657, 6.54, 7.601], [2.56, 9.582, 9.907], [5.748, 2.313, 6.651], [9.394, 0.295, 10.044], [3.352, 8.961, 20.536], [6.269, 9.291, 20.828], [7.61, 2.362, 24.48], [3.886, 3.163, 15.306], [6.96, 5.377, 16.122], [2.404, 4.218, 19.936], [1.526, 7.65, 20.241], [7.501, 7.728, 18.742], [2.874, 9.686, 16.517], [2.36, 5.867, 24.474], [8.279, 7.566, 20.545], [10.052, 2.365, 24.423], [5.804, 4.169, 17.144], [7.612, 5.861, 24.475], [2.354, 9.366, 24.478], [10.006, 7.618, 22.466], [8.757, 7.614, 24.053], [1.904, 7.582, 18.267], [6.17, 9.362, 22.953], [0.92, 2.655, 20.879], [8.758, 0.611, 24.055], [8.753, 5.629, 20.498], [7.283, 4.109, 22.664], [2.38, 2.31, 13.049], [0.764, 9.329, 20.932], [3.504, 0.613, 24.053], [4.756, 0.612, 22.468], [7.285, 0.61, 22.667], [0.646, 2.651, 17.27], [4.757, 7.611, 22.466], [3.504, 7.615, 24.05], [3.506, 4.114, 24.055], [7.25, 0.712, 20.095], [8.802, 9.878, 20.288], [3.693, 2.726, 19.545], [0.92, 5.867, 22.947], [5.018, 7.744, 20.251], [4.743, 7.811, 18.1], [6.17, 5.861, 22.952], [7.284, 7.613, 22.665], [4.756, 4.112, 22.47], [10.008, 0.613, 22.467], [0.63, 3.963, 18.801], [10.053, 5.866, 24.42], [9.083, 7.55, 17.572], [8.752, 5.63, 17.054], [1.973, 0.644, 19.696], [2.034, 7.617, 22.659], [2.035, 0.616, 22.662], [8.668, 9.444, 16.715], [6.169, 2.359, 22.953], [4.23, 2.897, 17.473], [0.918, 9.367, 22.948], [10.139, 1.077, 18.249], [3.712, 0.54, 20.432], [10.048, 9.367, 24.422], [0.921, 2.365, 22.95], [2.359, 2.366, 24.479], [3.073, 6.931, 15.893], [3.396, 6.257, 19.904], [7.321, 1.092, 18.086], [7.737, 0.578, 15.106], [4.795, 9.362, 24.421], [8.757, 4.11, 24.05], [4.801, 2.362, 24.427], [4.803, 5.866, 24.426], [7.606, 9.362, 24.486], [2.035, 4.115, 22.664], [1.053, 5.679, 20.832], [9.717, 3.969, 20.428], [10.007, 4.111, 22.465], [-0.004, 0.634, 20.249], [0.363, 8.03, 16.353], [6.29, 6.392, 20.836], [8.799, 2.158, 20.348], [4.942, 1.133, 16.545], [5.574, 4.064, 12.868], [3.074, 5.426, 13.854], [4.637, 9.916, 17.084], [3.098, 4.687, 17.942], [0.298, 0.55, 15.858], [9.236, 2.678, 16.386], [5.961, 1.928, 20.851], [4.699, 0.889, 13.72], [0.175, 9.477, 11.687], [1.198, 3.991, 15.747], [7.826, 7.376, 15.596], [1.121, 9.497, 15.546], [10.11, 5.748, 14.64], [7.64, 9.153, 14.984], [8.648, 0.986, 16.823], [9.909, 8.942, 14.18], [2.438, 3.749, 14.388], [2.444, 2.041, 17.172], [3.312, 6.606, 17.767], [4.885, -0.016, 18.874], [10.08, 7.592, 19.33]]}, "run_times": ["melt and quench of 2 cells with the learned potential PET-MAD, 64 runs (169 atoms): 2,236 to 5,344 s each on 4 vCPUs (AMD EPYC, Intel Xeon).", "r²SCAN relaxation, 127 runs (169 atoms): 127 to 1,087 s each on 16 vCPUs (AMD EPYC, Intel Xeon).", "HSE06 single point, 4 runs (169 atoms): 777 to 958 s each on 16 vCPUs (Intel Xeon)."]}